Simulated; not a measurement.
{"formula": "ErMnO3", "space_group": "Pnma", "property": "refractive index and optical absorption", "method": {"name": "r²SCAN+U by independent particles, moved to HSE06's gap, without excitons, local fields, phonons or spin–orbit coupling", "program": "our DFT code", "known_error": "We have no test on magnets or with 4f electrons held in the core, and in our tests on 54 other crystals with direct gaps over 1.2 eV, it missed the refractive index measured below the gap by 3% on average."}, "notes": ["HSE06 can hold up moments and open a false gap in a compound that is really a metal, as many with one d electron or a mixed valence are.", "The onsets share the error of HSE06's gap. In our tests on 44 magnetic insulators of 3d metals, HSE06 missed the measured gap, mostly an edge of absorption, by 0.7 eV on average, and was usually too wide.", "Coordinates of k are in the reciprocal axes of the conventional cell.", "The remaining notes are on the crystal's structure and ground state.", "A real form can lie above another if it is made at high pressure or temperature. DFT can also misrank two forms, as r²SCAN puts rutile above anatase, and hcp Co above bcc.", "Er is calculated as trivalent, with its 4f electrons held in the core, so their moment and levels are left out. Its PAW file is pslibrary's, regenerated with an added f projector that was set by agreement with VASP.", "In our tests on oxides, the gap in r²SCAN with a U missed measured ones by 0.5 eV on average, and was about as often too wide as too narrow.", "r²SCAN+U can choose the wrong magnetic order, or give one to a crystal that really has none."], "caution": "Some of these results are doubtful; see the notes after them.", "structure": {"cell": {"a": 5.8, "b": 7.338, "c": 5.226}, "sites": [["Er", "4c", 0.0853, 0.25, 0.4809], ["Mn", "4a", 0, 0, 0], ["O", "4c", 0.4568, 0.25, 0.6209], ["O", "8d", 0.1719, 0.5568, 0.699]], "relaxed_in": "r²SCAN+U (U = 1.7 eV on Mn)", "starting_structure": "a calculated one from the Materials Project"}, "values": {"refractive_index_at_long_wavelengths": 2.22, "electronic_permittivity": 4.94, "refractive_index_at_589_nm": 2.37, "refractive_index_at_589_nm_by_polarisation": {"along a": 2.37, "along b": 2.25, "along c": 2.48}, "birefringence_at_long_wavelengths": 0.138, "birefringence_at_589_nm": 0.226, "abbe_number": null, "onset_of_direct_absorption_at_1_per_μm_eV": 2.71, "onset_above_band_gap_eV": 0.77, "onset_of_direct_absorption_at_10_per_μm_eV": 2.96, "direct_absorption_at_589_nm_per_μm": 0.021, "efficiency_of_an_ideal_solar_cell_0.5_μm_thick_by_direct_absorption_percent": 6.4}, "ground_state": {"method": "r²SCAN+U", "program": "our DFT code", "energy_above_hull_meV_per_atom": 21, "magnetic_order_without_4f_moments": "ferromagnetic"}, "notes_on_the_results": {"notes": ["Every transition is moved up by 1.40 eV, which makes the least direct gap 1.96 eV, as in HSE06. That is also its band gap, to within 0.02 eV.", "The transition across r²SCAN+U's least direct gap, at a point near k = (0.02, 0, 0.23), is forbidden or nearly so: its Kane energy 2|p|²/m is under 0.01 eV. No transition at that point up to 3.0 eV higher has a mean Kane energy of 1 eV.", "Direct absorption that is under 1 per μm, but can still matter in a thick piece, begins at the least direct gap of 1.96 eV.", "Some polarisation reaches 1 per μm at 2.70 eV, and at 2.98 eV all of them do, a spread of 0.28 eV. By axis, it is first reached at 2.70 eV along a, 2.98 eV along b and 2.72 eV along c.", "Up to 9 eV, the mean ε₂, smoothed, has peaks of 4.4 at 3.5 eV, 1.5 at 5.4 eV and 3.7 at 7.0 eV.", "Light of 589 nm lies above the direct gap, so the index there is the real part of a complex one, which we haven't tested and which can change fast with the wavelength. The mean index rises by 0.1893 from 656 to 486 nm, for an Abbe number of 7.2, which doesn't count, since the crystal absorbs at or near those wavelengths.", "Sunlight (AM1.5G) offers 16.0 mA/cm² above the band gap of 1.94 eV, of which a film 500 nm thick on a mirror, with no reflection at its front, absorbs 4.3. With only the radiative loss of a perfect absorber with that gap, a film's efficiency would be 6.4%. That is as uncertain as the absorption near the edge.", "The shift exceeds the gap that it corrects, so the strength of the absorption near the edge is uncertain. Where that absorption is strong, the index is uncertain too, even at long wavelengths. In a magnet one shift for all transitions is crude, and those within an ion's own shell, which colour many such crystals, are missing. The 4f electrons of Er are held in the core, so every transition from or to them is missing, and the real crystal can absorb light below these onsets.", "The remaining notes are on the crystal's structure and ground state.", "The crystal lies 21 meV per atom above another structure of this formula, a measured one (COD 2200261) in space group P6_3cm.", "The gap depends on the magnetic order: on the k-points of the final runs in r²SCAN+U, an order with opposed spins at +3.9 meV per Mn has a gap about 0.8 eV wider than the given order's."]}, "run_times": {"this_property": ["Our DFT code, HSE06 single point with band energies (20 atoms, 36 k-points, bands at 7 k-points, spin-polarised): 6.2 min on 16 vCPUs (AMD EPYC).", "Our DFT code, r²SCAN+U single point with independent-particle optics, 2 runs (20 atoms, 192 k-points, spin-polarised): 34 s (1 k-point for the optics, 65 empty bands) and 12 min (93 empty bands) on 16 vCPUs (AMD EPYC).", "Together these used 5.0 vCPU-hours."]}}